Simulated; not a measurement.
{"formula": "HgZnTe2", "space_group": "Pmn2_1", "property": "infrared spectrum", "method": {"name": "r²SCAN+rVV10, from the harmonic vibrations at Γ and the Born charges, with the response to a field in r²SCAN", "program": "dft", "known_error": "In our tests of r²SCAN on 200 measured infrared and Raman lines of 41 crystals, half of the frequencies were within 1.6% and nine in ten within 7%, soft ones worst, but no intensity was compared with a measurement."}, "notes": ["By symmetry, the optical modes are 4A2, seen in Raman spectra alone; and 7A1 + 3B1 + 7B2, seen in both Raman and infrared spectra.", "Only a few kinds of bond are examined in naming a mode's motion, so it may also stretch others.", "The lines are at their harmonic, transverse frequencies. Stability away from Γ wasn't calculated. Intensities are areas, averaged over directions and for a mole of the formula as it's written. A relative one has the largest as 100, and is null where symmetry forbids the line. Brackets give the direction of the field that is absorbed. Only the main shares of the kinetic energy are given.", "The remaining notes are on the crystal's structure and ground state.", "The ground state's two gaps alone don't show whether spin–orbit coupling has inverted the bands.", "With spin–orbit coupling a gap in r²SCAN+rVV10 is usually too narrow, unless the bands are inverted, so it needn't be nearer the real one than the gap without."], "caution": "Some of these results are doubtful; see the notes after them.", "structure": {"cell": {"a": 4.429, "b": 7.731, "c": 7.295}, "sites": [["Hg", "2a", 0, 0.0959, 0], ["Zn", "2a", 0, 0.421, 0.4995], ["Te", "2a", 0, 0.0993, 0.6144], ["Te", "2a", 0, 0.4362, 0.1357]], "relaxed_in": "r²SCAN+rVV10", "starting_structure": "a calculated one from the Alexandria database"}, "values": {"infrared_active_lines": 17, "strongest_line_cm-1": 169, "its_intensity_km_per_mol": 90.2, "total_intensity_km_per_mol": 546, "highest_polar_longitudinal_frequency_cm-1": 191, "lines": [{"frequency_cm-1": 11, "symmetry": "A2", "relative_intensity": null, "raman_active": true, "kinetic_energy": "Hg 75%, Te 25%"}, {"frequency_cm-1": 25, "symmetry": "B1 (∥ a)", "relative_intensity": 3, "raman_active": true, "kinetic_energy": "Te 47%, Hg 30%, Zn 22%"}, {"frequency_cm-1": 25, "symmetry": "A1 (∥ c)", "relative_intensity": 0, "raman_active": true, "kinetic_energy": "Hg 53%, Te 37%"}, {"frequency_cm-1": 39, "symmetry": "B2 (∥ b)", "relative_intensity": 1, "raman_active": true, "kinetic_energy": "Hg 64%, Te 24%"}, {"frequency_cm-1": 44, "symmetry": "A2", "relative_intensity": null, "raman_active": true, "kinetic_energy": "Te 56%, Zn 43%"}, {"frequency_cm-1": 44, "symmetry": "A1 (∥ c)", "relative_intensity": 6, "raman_active": true, "kinetic_energy": "Te 42%, Hg 33%, Zn 25%"}, {"frequency_cm-1": 98, "symmetry": "B2 (∥ b)", "relative_intensity": 20, "raman_active": true, "kinetic_energy": "Hg 66%, Te 22%", "motion": "stretches Hg–Te"}, {"frequency_cm-1": 100, "symmetry": "A1 (∥ c)", "relative_intensity": 2, "raman_active": true, "kinetic_energy": "Te 51%, Hg 29%, Zn 20%"}, {"frequency_cm-1": 121, "symmetry": "B1 (∥ a)", "relative_intensity": 87, "raman_active": true, "kinetic_energy": "Te 68%, Hg 31%", "motion": "stretches Hg–Te"}, {"frequency_cm-1": 125, "symmetry": "A1 (∥ c)", "relative_intensity": 52, "raman_active": true, "kinetic_energy": "Te 70%, Hg 29%", "motion": "stretches Hg–Te"}, {"frequency_cm-1": 126, "symmetry": "B2 (∥ b)", "relative_intensity": 31, "raman_active": true, "kinetic_energy": "Te 62%, Zn 21%, Hg 17%", "motion": "stretches Hg–Te"}, {"frequency_cm-1": 129, "symmetry": "A2", "relative_intensity": null, "raman_active": true, "kinetic_energy": "Te 73%, Hg 25%", "motion": "stretches Hg–Te"}, {"frequency_cm-1": 130, "symmetry": "A1 (∥ c)", "relative_intensity": 47, "raman_active": true, "kinetic_energy": "Te 78%, Hg 17%", "motion": "stretches Hg–Te"}, {"frequency_cm-1": 132, "symmetry": "B2 (∥ b)", "relative_intensity": 8, "raman_active": true, "kinetic_energy": "Te 96%", "motion": "stretches Hg–Te"}, {"frequency_cm-1": 146, "symmetry": "B2 (∥ b)", "relative_intensity": 17, "raman_active": true, "kinetic_energy": "Te 84%", "motion": "stretches Hg–Te"}, {"frequency_cm-1": 161, "symmetry": "A2", "relative_intensity": null, "raman_active": true, "kinetic_energy": "Zn 55%, Te 45%", "motion": "stretches Zn–Te"}, {"frequency_cm-1": 165, "symmetry": "B2 (∥ b)", "relative_intensity": 78, "raman_active": true, "kinetic_energy": "Zn 80%, Te 20%", "motion": "stretches Zn–Te"}, {"frequency_cm-1": 169, "symmetry": "B1 (∥ a)", "relative_intensity": 100, "raman_active": true, "kinetic_energy": "Zn 64%, Te 36%", "motion": "stretches Zn–Te"}, {"frequency_cm-1": 170, "symmetry": "A1 (∥ c)", "relative_intensity": 38, "raman_active": true, "kinetic_energy": "Zn 64%, Te 36%", "motion": "stretches Zn–Te"}, {"frequency_cm-1": 178, "symmetry": "B2 (∥ b)", "relative_intensity": 46, "raman_active": true, "kinetic_energy": "Zn 57%, Te 43%", "motion": "stretches Zn–Te"}, {"frequency_cm-1": 180, "symmetry": "A1 (∥ c)", "relative_intensity": 67, "raman_active": true, "kinetic_energy": "Zn 63%, Te 37%", "motion": "stretches Zn–Te"}]}, "ground_state": {"method": "r²SCAN+rVV10", "program": "dft", "energy_above_hull_meV_per_atom": 18, "magnetic_order": "none"}, "notes_on_the_results": {"notes": ["The second strongest line, at 121 cm⁻¹, is 87% as strong as the strongest, so a small error could make them change places.", "The Born charges, as means over directions and each element's atoms, are 2.65 for Hg, 2.05 for Zn and −2.35 for Te.", "The lowest vibration at Γ, at 11 cm⁻¹, is too near zero to tell whether the crystal would distort.", "Spin–orbit coupling may invert the bands, and these values, which leave it out, could then be far off.", "The remaining notes are on the crystal's structure and ground state.", "Another structure of this formula, one built by analogy in space group I-42d, lies 16 meV per atom below the crystal.", "In r²SCAN+rVV10, a gap as narrow as this crystal's is often half the real one, or less."]}, "run_times": {"this_property": ["r²SCAN+rVV10 finite-difference Γ-point phonons with their ground state (8 atoms, 160 k-points): 2.4 min on 16 vCPUs (Intel Xeon).", "r²SCAN DFPT permittivity and Born charges with their ground state (8 atoms, 160 k-points, further k-points of its own for the field's response): 64 s on 16 vCPUs (Intel Xeon).", "Together these used 56 vCPU-minutes."]}}